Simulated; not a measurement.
{"material": "amorphous Si₇₉Al₂₁ oxynitride with 60% N", "nominal_atomic_percent": {"Al": 8.54, "N": 35.59, "O": 23.72, "Si": 32.14}, "how_its_cells_were_made": "The learned potential PET-MAD-S 1.6 cooled 6 melts of about 98 atoms (starting temperature 3800 to 4400 K) at 83 to 96 K/ps, with its pressure corrected to DFT's, to 45% of their starting temperature, and then to 300 K in a few ps. VASP, in r²SCAN+rVV10 without spin, then relaxed each glass's atoms and volume at 0 K. Springs kept the hot anions from pairing. So fast a quench leaves more disorder than a real glass has, and the composition may really crystallise or unmix.", "cells": 6, "density": {"method": "The volume that VASP's r²SCAN+rVV10 gave after the learned potential's quench.", "known_error": "It was 4% from the measured density (root mean square) in 45 oxide glasses and dense films.", "g_per_cm3": 2.92}, "thermal_conductivity": {"method": "Calculated by the harmonic theory of Allen and Feldman, in r²SCAN+rVV10 without spin, by our plane-wave PAW DFT code. That relaxed each cell's atoms again at its volume, to 0.003 eV/Å, and found its force constants by perturbation theory, at 500 eV and Γ. They were interpolated to 4×4×4 wavevectors, with the long-ranged forces of the Born charges. A mode's diffusivity sums its couplings to the others by the heat flux, and we gave that sum's delta function a Gaussian's standard deviation of 1.7 to 1.8 meV, which is four spacings of the lower half of the modes. The modes have Bose–Einstein statistics, and the structure is frozen at every temperature. Anharmonicity, the long free paths of sound waves, any electrons' heat and a film's interfaces are left out.", "known_error": "It usually reads low, and it failed its check on films. For about 55 bulk oxide glasses at room temperature, it gave a median 0.8 of the measured value, and 0.65 to 1.1 for eight in ten. About a quarter of those were measured as diffusivities, which we multiplied by our own heat capacities. For 19 oxide and nitride films the median was 0.8 too, but that range was 0.5 to 1.6, and it predicted the changes between one laboratory's films no better than assuming none. In–Zn and In–Ga–Zn oxides read 0.45 to 0.75, and no oxide of Hf or Zr could be checked. Other temperatures are nearly unchecked, and the cold values can be much lower still, as Si₃N₄'s was at 100 K.", "numerical_tests": "In tests on three to fourteen oxide cells each, other k-points, a higher cutoff or HSE06 moved the value at 300 K by under 2%. Twice the atoms moved Al₂O₃'s by 2%, and SiO₂'s by −1 ± 8%. VASP's force constants, with our own sum, agreed within 3% in two cells.", "cautions": ["Some of these results are doubtful; see the notes after them."], "at_300_k_w_per_m_k": 1.27, "its_standard_error_over_the_cells": 0.02, "by_cell_at_300_k_w_per_m_k": {"1": 1.18, "2": 1.22, "3": 1.28, "4": 1.29, "5": 1.33, "6": 1.32}, "thermal_diffusivity_at_300_k_mm2_per_s": 0.609, "by_temperature_w_per_m_k": {"100 K": 0.48, "150 K": 0.765, "200 K": 0.983, "250 K": 1.15, "300 K": 1.27, "400 K": 1.44, "500 K": 1.54, "600 K": 1.6}, "notes_on_the_results": {"cautions": ["In cells 1, 2, 3 and 5, halving or doubling the Gaussian changes the value at 100 K by 13 to 16%."]}}, "minimum_thermal_conductivity": {"method": "Cahill and Pohl's formula, for comparison, with the speeds of sound from Voigt's averages of VASP's r²SCAN+rVV10 elastic constants. For those a learned potential proposed how the ions follow a strain.", "known_error": "For about 75 oxides and nitrides, the value at 300 K was a median 1.0 times the measured one, and 0.7 to 1.6 for eight in ten. Such cells' Young's moduli average about a fifth under the measured ones, so the speeds are probably a tenth low.", "longitudinal_and_transverse_speeds_km_per_s": [8.8, 5.11], "at_300_k_w_per_m_k": 1.5, "at_high_temperature_w_per_m_k": 2.1}, "thermodynamics": {"method": "Our harmonic sums over the same r²SCAN+rVV10 modes of our DFT code, at constant volume.", "known_error": "They weren't checked against measurements. They leave out anharmonicity, expansion, the glass transition and the configurational entropy.", "heat_capacity_j_per_g_k": {"100 K": 0.189, "150 K": 0.345, "200 K": 0.486, "250 K": 0.609, "300 K": 0.713, "400 K": 0.867, "500 K": 0.969, "600 K": 1.04}, "vibrational_entropy_at_300_k_j_per_k_and_mole_of_atoms": 11.2, "zero_point_energy_mev_per_atom": 106.0}, "vibrations": {"method": "Our sums over the same harmonic r²SCAN+rVV10 modes and Allen–Feldman diffusivities of our DFT code, with the cells pooled. A participation ratio is 1 where all atoms share a mode's energy equally.", "known_error": "They weren't checked against measurements. In four cells of various glasses, VASP's wavenumbers agreed within about 5 cm⁻¹ (root mean square). So small a cell describes the lowest band poorly, and overstates a localised mode's participation ratio.", "columns": ["per cent of the modes", "their mean diffusivity in mm²/s", "per cent of the conductivity at 300 K", "their mean participation ratio at Γ", "per cent of the infrared intensity at Γ, by the Born charges of every cell"], "by_wavenumber_per_cm": {"0 to 100": [1.4, 1.926, 7.9, 0.26, 0.1], "100 to 200": [8.7, 0.878, 20.8, 0.45, 0.7], "200 to 300": [12.7, 0.722, 23.2, 0.47, 1.5], "300 to 400": [13.4, 0.643, 19.6, 0.48, 4.3], "400 to 500": [11.5, 0.529, 12.1, 0.48, 7.8], "500 to 600": [8.8, 0.443, 6.5, 0.42, 6.2], "600 to 700": [8.8, 0.372, 4.4, 0.36, 6.9], "700 to 800": [7.8, 0.221, 1.9, 0.28, 12.6], "800 to 900": [8.1, 0.217, 1.5, 0.23, 23.9], "900 to 1000": [7.8, 0.228, 1.1, 0.21, 16.6], "1000 to 1100": [6.7, 0.257, 0.8, 0.18, 13.4], "1100 to 1200": [3.4, 0.244, 0.3, 0.1, 4.8], "1200 to 1300": [0.9, 0.069, 0.0, 0.03, 1.2], "1300 to 1400": [0.1, 0.019, 0.0, 0.02, 0.1]}}, "dielectric_response": {"method": "Perturbation theory in r²SCAN+rVV10 by our DFT code, on a shifted 2×2×2 mesh, with the ions' part from the harmonic modes at Γ. One soft mode can dominate that part in a cell, so these are medians over every cell.", "known_error": "These weren't themselves checked against measurements. In 356 oxide cells both constants were a median 2% above those of a method in VASP, whose static constant erred by about 25% against measured oxides. That one was 1.6 to 1.8 times too high for five of nine films with much La or Zr, and only 0.4 to 0.6 of the four highest measured constants, those of Nb₂O₅, SrTa₂O₆, LaLuO₃ and a bismuth borate.", "electronic_dielectric_constant": 3.45, "static_dielectric_constant": 7.73, "mean_born_charges_e": {"Al": 2.84, "N": -2.3, "O": -1.94, "Si": 3.22}}, "run_times": ["r²SCAN+rVV10 relaxation, perturbation theory with a field and Allen–Feldman sums in our DFT code, 6 runs (96 to 103 atoms): 319 to 389 s each on 16 vCPUs (AMD EPYC)."]}